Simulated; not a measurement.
{"formula": "Ti2Pd2AlSb", "space_group": "I-42d", "property": "point defect", "of": {"defect": "Al vacancy"}, "method": {"name": "r²SCAN supercell at one k-point, searched from several starting structures in PBEsol, corrected for its size, and set against HSE06's band edges", "program": "VASP 6.6.1, with our DFT code for the band edges and the permittivity, and pydefect 0.10.1 for the correction"}, "notes": ["Charges from +3 to −3 were calculated, in a supercell of 60 atoms whose images lie 11.4 Å apart. There, at one mean-value k-point, away from Γ, VASP relaxed 17 defect structures with PBEsol, and then, with r²SCAN, the best at each charge that the defect held. A relaxation stops, often at its first step in the second functional, once it is predicted to gain under 4 meV more in the first or 8 meV in the second, and that gain is counted. One that runs out of steps may have up to 50 meV left. The size correction (after Kumagai and Oba) uses a static permittivity of 27 to 28 by axis.", "The remaining notes are on the crystal's structure and ground state.", "In an intermetallic compound, boride, carbide or silicide of a transition metal, the gap in r²SCAN can be too wide as well as too narrow."], "caution": "Some of these results are doubtful; see the notes after them.", "structure": {"cell": {"a": 6.075, "c": 12.145}, "sites": [["Ti", "8c", 0, 0, 0.2448], ["Pd", "8d", 0.2383, 0.25, 0.125], ["Al", "4a", 0, 0, 0], ["Sb", "4b", 0, 0, 0.5]], "relaxed_in": "r²SCAN", "starting_structure": "a calculated one from the Open Quantum Materials Database"}, "values": {"host_band_gap_eV": 0.86, "stable_charges": [3, 2, 1, 0, -1], "transition_levels": [{"charges": "+3/+2", "above_valence_band_eV": 0.24, "below_conduction_band_eV": 0.62}, {"charges": "+2/+1", "above_valence_band_eV": 0.32, "below_conduction_band_eV": 0.55}, {"charges": "+1/0", "above_valence_band_eV": 0.43, "below_conduction_band_eV": 0.44}, {"charges": "0/-1", "above_valence_band_eV": 0.79, "below_conduction_band_eV": 0.07}], "formation_energy_with_fermi_level_at_valence_band_top_eV": {"+3": 1.69, "+2": 1.94, "+1": 2.25, "0": 2.68, "-1": 3.47, "-2": 4.36, "-3": 5.37}, "formation_energy_with_fermi_level_in_mid_gap_eV": 2.68, "growth_for_these_energies": {"favours_the_defect": "most", "chemical_potentials_from_elements_at_0_K_eV": {"Al": -1.13}, "in_equilibrium_with": ["the phases into which the crystal would decompose, in its place", "solid PdAl from the Materials Project", "solid Pd₂TiAl from the Materials Project", "solid Ti₁₀PdSb₅ (structure by analogy)", "solid Ti₃Pd₄Sb₄ from OQMD"]}, "unpaired_electrons": {"+3": 0, "+2": 1, "+1": 2, "0": 3, "-1": 2}, "capture_of_a_carrier": {"charge_before": 1, "captures": "electron", "zero_phonon_line_eV": 0.44, "relaxation_energy_eV": 0.08, "mean_phonon_energy_meV": null, "huang_rhys_factor": null, "classical_barrier_to_nonradiative_capture_eV": null, "emission_peak_if_radiative_eV": 0.36, "emission_width_at_300_K_eV": 0.15}}, "ground_state": {"method": "r²SCAN", "program": "our DFT code", "energy_above_hull_meV_per_atom": 59, "magnetic_order": "none"}, "notes_on_the_results": {"notes": ["Aligned by the mean electrostatic potential, HSE06's valence-band top lies 0.18 eV below r²SCAN's, and its conduction-band bottom level with r²SCAN's, whose gap is 0.68 eV with the supercell's settings. These values leave out spin–orbit coupling, which narrows the ground state's gap by 0.03 eV. Unless it is said below, a deep level stays put while those edges move, so its depth changes by that edge's shift.", "At a charge of +1, with two unpaired electrons and 72% of the atoms' spin on five Ti, its 4 nearest Pd (at first 2.59 Å away) move about 0.05 Å inwards, and its 6 nearest Ti (at first 2.97 to 3.04 Å away) move about 0.05 Å outwards. At a charge of 0, with three unpaired electrons and 78% of the atoms' spin on six Ti, its 4 nearest Pd (at first 2.59 Å away) move by under 0.05 Å on average, and its 6 nearest Ti (at first 2.97 to 3.04 Å away) move by under 0.05 Å on average. At a charge of +2, with one unpaired electron and 63% of the atoms' spin on four Ti, its 4 nearest Pd (at first 2.59 Å away) move about 0.05 Å inwards, and its 6 nearest Ti (at first 2.97 to 3.04 Å away) move about 0.1 Å outwards. At a charge of +3, its 4 nearest Pd (at first 2.59 Å away) move about 0.1 Å inwards, and its 6 nearest Ti (at first 2.97 to 3.04 Å away) move about 0.1 Å outwards. At a charge of −1, with two unpaired electrons and 74% of the atoms' spin on five Ti, its 4 nearest Pd (at first 2.59 Å away) move by under 0.05 Å on average, and its 6 nearest Ti (at first 2.97 to 3.04 Å away) move by under 0.05 Å on average.", "These energies put the crystal 59 meV per atom above its competing phases of other formulas, so it is taken as level with them, which narrows the chemical potentials' range or fixes them.", "At a charge of +1 the defect can capture an electron from the conduction-band bottom, which frees 0.44 eV. The atoms then move, by 1.7 amu^½ Å in mass-weighted distance, and give 0.08 eV to phonons, so the emission peaks at 0.36 eV. They relax too little within the cell for the phonons' energy to be told from noise, but by a classical estimate the band is 0.15 eV wide at half its height at 300 K. As it came, that energy is 22 meV, for a Huang–Rhys factor of 3.7, which is only for information. The two states' parabolas cross 0.40 eV up, which is the classical barrier to capture without light. Any error in HSE06's gap passes into these energies. With so little relaxation the barrier can't be told from noise either. In our tests in GaN, this method's emission peaks were 0.15 to 0.9 eV too low.", "That near the valence-band top, and at so high a charge, (+3/+2) may not lie in the gap at all, given the error of the correction for the cell's size.", "No growth is in equilibrium with so unstable a crystal. Its own atoms' chemical potentials are on average 0.06 eV higher than those that are used, and one element's may be many times that, which would shift the formation energies, but not the levels.", "The level (0/−1) lies so near the conduction-band bottom that the charge −1 may not be stable. The charges +2 and +1 are stable by 0.06 eV at most, which is within this method's error, so they may not all be stable. Each charge's spin was chosen at a k-point that splits degenerate levels, and in PBEsol unless another came close there, so a higher one may be the true one."], "on_the_method": {"known_error": "This sort of defect wasn't checked systematically, but donors' levels deeper than 0.1 eV were 0.4 eV from measured ones on average, and anion vacancies' 0.6 eV; formation energies were 0.5 eV off for Schottky and Frenkel pairs, nearly all in halides, and a like calculation of neutral oxygen vacancies was 0.8 eV off."}}, "run_times": {"this_property": ["Our DFT code, r²SCAN single point (12 atoms, 75 k-points): 6 s on 4 vCPUs (AMD EPYC).", "Our DFT code, HSE06 single point with band energies (12 atoms, 75 k-points, bands at 2 k-points): 3.9 min on 16 vCPUs (Intel Xeon).", "Our DFT code, r²SCAN single point with band energies (12 atoms, 75 k-points, bands at 4 k-points): 15 s on 4 vCPUs (Intel Xeon).", "Our DFT code, r²SCAN DFPT Γ-point phonons, permittivity and Born charges with their ground state (12 atoms, 200 k-points, further k-points of its own for the field's response): 2.5 min on 16 vCPUs (Intel Xeon).", "pydefect, finite-size charge corrections, 21 runs: 1 to 3 s each on 4 vCPUs (AMD EPYC), summing to 42 s.", "Its runs, timed or not, include those on the perfect crystal, and any on an element, but not those behind its hull of competing phases."]}}